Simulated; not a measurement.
{"formula": "CaRh2Ga2", "space_group": "I4/mmm", "property": "optical response and colour of a metal", "method": {"name": "r²SCAN", "program": "dft", "known_error": "In our tests on 21 metals, its reflectance near 633 nm missed the measured one by 4 percentage points in the median, but by 19 to 28 in copper, TiN and AuAl₂, and in an earlier test by 38 in VN."}, "notes": ["The spectrum is that of independent particles, without local fields or spin–orbit coupling. The free electrons' damping isn't calculated, but taken as 0.1 eV. The transitions between bands are smeared by 0.1 eV, and their lifetimes, which would smooth peaks and dips, are left out.", "A reflectance is a flat surface's at normal incidence, and the colour is that of its mirror reflection in daylight. They and ε are means over polarisations. The film is free-standing and has that mean ε, and the sunlight is AM1.5G. The sphere is far smaller than the wavelength, and a value for a range is a mean over photon energy.", "The lowest plasmon is taken as the first energy at which ε₁ rises through zero with an ε₂ under 2, or under 5 if that zero is sharp. The strongest peak of energy loss can lie far higher. Over 8 eV ε₁ often grazes zero, so the plasmon can be many eV wide, and another zero could have counted. Its energy hasn't been tested against measurement."], "caution": "The crystal's structure or ground state is in some doubt; see the notes after the results.", "structure": {"cell": {"a": 4.287, "c": 9.86}, "sites": [["Ca", "2a", 0, 0, 0], ["Rh", "4d", 0, 0.5, 0.25], ["Ga", "4e", 0, 0, 0.3681]], "relaxed_in": "r²SCAN", "starting_structure": "a calculated one from the Open Quantum Materials Database"}, "values": {"unscreened_plasma_energy_of_free_electrons_eV": 3.09, "least_unscreened_plasma_energy_over_polarisations_eV": 2.61, "polarisation_of_plasmon_and_onset": "across c", "lowest_plasmon_eV": 13.58, "interband_onset_eV": null, "reflectance_percent": {"450 nm": 51, "550 nm": 54, "633 nm": 57, "650 nm": 59}, "permittivity_at_633_nm": {"ε1": -2.7, "ε2": 18}, "interband_ε2": {"0.5 eV": 29, "0.75 eV": 33, "1 eV": 69, "1.25 eV": 32, "1.5 eV": 24, "2 eV": 18, "3 eV": 9.7, "5 eV": 4.8}, "plasmonic_quality_−ε1/ε2_at_633_nm": 0.15, "colour_CIELAB": {"L*": 78, "a*": 1, "b*": 2, "C*": 3}, "sunlight_absorbed_by_an_opaque_piece_percent": 40, "daylight_through_a_10_nm_film_percent": 27, "width_of_hyperbolic_range_eV": 0.0, "absorption_of_a_small_sphere_in_water_um2_per_um3": {"400 to 700 nm": 20, "700 to 1350 nm": 4.4}, "mean_interband_ε2_from_800_to_2500_nm": 39}, "ground_state": {"method": "r²SCAN", "program": "dft", "energy_above_hull_meV_per_atom": 0, "magnetic_order": "none"}, "notes_on_the_results": {"notes": ["The free electrons' plasma energy is 3.09 eV (3.3 across c and 2.6 along c). The plasmon is given for light polarised across c, where the crystal conducts best. That polarisation's ε₁ first rises through zero at 0.56 eV, but with an ε₂ of 27 that is too damped to count as a plasmon. The lowest zero that is sharp, or has little loss, is the plasmon at 13.58 eV.", "Up to 8 eV, the mean ε₂ of the transitions between bands has a local peak of 71 at 1.0 eV. For light polarised across c, the ε₂ of the transitions between bands is already over 1 at 0.3 eV, the lowest energy that is looked at, so no onset is given. A clear window, in which it stays under 1 just above the plasmon, is looked for only where the plasmon lies under 5 eV.", "At 633 nm, depending on the polarisation, it reflects 58% across c and 55% along c, a contrast of 3 points.", "The absorption of a small sphere of it in water has no strong, clear peak between 0.5 and 5 eV, but rises to 78 μm² per μm³ by 5 eV. The sphere's plasmon needs ε₁ near −3.5 and a small ε₂.", "From 6.42 eV to 7.81 eV, ε₁ is negative for one polarisation and positive for another, and that is the widest of several such stretches. But to count as hyperbolic it has to be larger in size than ε₂ in both, and no such range is 0.05 eV wide. Within that stretch it comes nearest at 6.88 eV, where ε is 1.6 + 4.5i across c and −0.80 + 4.4i along c.", "The remaining notes are on the crystal's structure and ground state.", "Learned potentials relaxed some other structures of this formula and put them higher, and DFT didn't calculate them, so one may still be lower."]}, "run_times": {"this_property": ["r²SCAN single point with independent-particle optics (5 atoms, 600 k-points, 43 empty bands, k·p interpolation between the k-points): 3.9 min on 4 vCPUs (AMD EPYC)."]}}